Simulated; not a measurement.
{"step": "Ir(MeCp)(chd)* → Ir(cyclo[C(CH2)CHCHCHCH])(chd)* + H*", "covered_by": "O*, 8 in the cell, or 5.0 a nm²", "abbreviations": {"MeCp": "methylcyclopentadienyl, C6H7", "chd": "1,3-cyclohexadiene, C6H8"}, "face": "Ir(111)", "about": "Part of a network of reactions for the thermal atomic layer deposition of Ir on itself. The slab was cut from the crystal at rev-vdW-DF2's lattice (a = 3.859 Å), and is 11.1 Å thick, with its lowest 67% of atoms held. In rev-vdW-DF2's tests of this slab with Cl, CO and an adatom, a finer k-mesh than the energies' moved an energy of adsorption by up to 0.02 eV (1.0%), a wider cell (where the site was the same) by 0.05 eV (2.3%), and more held layers by 0.06 eV (2.9%), where the percentages are of those energies' mean size.", "method": "Plane-wave PAW DFT in our DFT code. rev-vdW-DF2 made the structures and vibrations, from starts that learned potentials proposed, and r²SCAN+rVV10, optB88-vdW and RPBE are single points on those structures. optB88-vdW is close kin to rev-vdW-DF2, so their agreement shows little. RPBE has no dispersion, so it binds large fragments too weakly, to the slab and to each other. A star marks what is adsorbed. Energies are electronic, with no zero-point energy unless they say so. PET-MAD ran with D3 dispersion. The slab is Ir150, with its lowest 100 atoms held, in a cell of 1.61 nm² by 32.5 Å, with a dipole correction. Its k-mesh is 2×2 shifted for structures and 3×3 shifted for energies, which are extrapolated from a Gaussian smearing of 0.2 eV. Each energy had a search for lower electronic states. rev-vdW-DF2's also tested for a magnet, and the other methods have spin only where it found one. In a bond or a structure the slab's atoms are marked (s) and the layer's (l), and z is from the slab's highest atom under the layer alone. Atoms count as bonded within 1.22 times the sum of their covalent radii plus 0.1 Å, and hollows of different stacking aren't told apart. Wavenumbers are with the slab held still, so by the reduced mass the stretch of a bond to one of its atoms is too low, by up to about half where that atom is much the lighter. The layer is held still too, so the stretch of a heavy atom's bond to one of its light atoms can be several times too low. The layer's copies are spectators, and whatever the equation names is added to them. Every structure has that same count, which stay whole on the slab but are arranged anew, and its energy is taken against the layer alone, as its own search arranged it, which needn't be the lowest way. What is added can squeeze the spectators into the rest of a small cell, which can cost more than on a wide face at this coverage. Only a metal atom that is added, bare or in a complex, may bond to spectators, and not if one of its ligands is their like. Any other bond to one counts as another species, and so as another step. Whether such a layer would form, or last at a process's temperature, isn't tested here. Each reactant and product is at its lowest found, in a cell of its own with the whole layer. But Ir(MeCp)(chd)* was sought by landing the free molecule, so a lower form may lie behind a barrier. A path may pass through such a form, and the values still count from the given one.", "the_layer_alone_in_rev-vdW-DF2": {"copies_by_their_bonds": {"O to 3 Ir": 8}}, "search": "The learned potential PET-MAD began 18 scans and 40 guesses with the bonds half made, tried tops in 112 further arrangements of the spectators, and refined the lowest. DFT tried 3 of its lowest paths, and a lower one may exist. Moves between sites, of the spectators too, are taken to be faster than the step.", "known_errors": ["Against 15 barriers of small molecules on Ru, Rh, Ir and NiAl, derived from measurements (three are those of functionals that match molecular beams, one of them RPBE), the mean absolute error was 0.41 eV (46% of the mean size) in rev-vdW-DF2, 0.50 (55%) in r²SCAN+rVV10, 0.35 (39%) in optB88-vdW and 0.16 (18%) in RPBE. On average rev-vdW-DF2 put the 7 from the gas 0.56 eV (77%) too low, the 5 splittings on the surface 0.29 eV (31%) too low and the 3 recombinations 0.28 eV (22%) too high. In rev-vdW-DF2, 29 differences between them of over 0.2 eV (0.87 on average) were 58% off, and 86% had the right sign. So rev-vdW-DF2 missed our pass mark (0.2 eV and 25%, with differences under 50% off and 85% right in sign). RPBE met it. Trends between faces are barely tested. No measured case had a halogen, a precursor or a large ligand, or was on Mo or a silicide.", "In all 26 whole reactions that were checked against tabulated enthalpies (of metal halides, carbonyls and RuO₄), all four methods put the way from the gaseous precursor to the film too far uphill, by a mean 1.6 to 1.9 eV a molecule (47% to 57% of the mean size). Their spread doesn't show this error, and how it's shared among the steps is unknown.", "That check is of clean faces. Among spectators only two values were checked, water's binding among O on Ru and CO's barrier to burning among O on Rh (with 0.44 of a layer, against the measured 0.5), and the mean absolute error was 0.18 eV (20% of the mean size) in rev-vdW-DF2, 0.33 (37%) in r²SCAN+rVV10, 0.18 (21%) in optB88-vdW and 0.27 (30%) in RPBE. These are too few for a pass.", "A lower arrangement may exist. A fragment that is no step's reactant has seldom had such a start.", "Of 161 random states and tops on covered faces, a search twice as long from another seed found one lower by over 0.1 eV for 29 (18%), by 1.12 eV at most, and only a higher one for 25. It found one for 1 of the 2 that had none.", "In 14 random cases with no spin in the narrower cells, VASP's r²SCAN+rVV10 gave the saddles' heights over their two ends within 0.008 eV of this program's on average (1.0% of their mean size), and 0.04 eV at worst."], "outcome": "The top is a saddle that was converged on DFT's forces, with a negative curvature along its mode. DFT relaxations from its two sides gave the structures before and after it. Those could stop at 0.05 eV/Å, so either may be a shelf and no true minimum.", "top_above_the_reactants_eV": {"covered": {"rev-vdW-DF2": 0.79, "r²SCAN+rVV10": 0.7, "optB88-vdW": 0.93, "RPBE": 0.9, "range": "0.23 eV, 28% of their mean size (0.23 eV without RPBE)"}, "clean": {"rev-vdW-DF2": 0.6, "r²SCAN+rVV10": 0.62, "optB88-vdW": 0.71, "RPBE": 0.58}}, "top_above_the_free_molecule_eV": {"covered": {"rev-vdW-DF2": -0.59, "r²SCAN+rVV10": -1.03, "optB88-vdW": -0.59, "RPBE": 1.23, "range": "2.26 eV, 263% of their mean size (0.44 eV without RPBE)", "signs": "differ, but only by RPBE's"}, "clean": {"rev-vdW-DF2": -0.58, "r²SCAN+rVV10": -0.95, "optB88-vdW": -0.55, "RPBE": 1.11}}, "rise_of_the_top_from_the_clean_face_eV": {"rev-vdW-DF2": -0.01, "r²SCAN+rVV10": -0.08, "optB88-vdW": -0.04, "RPBE": 0.12, "range": "0.20 eV, of values near zero (0.07 eV without RPBE)", "signs": "differ, but only by RPBE's"}, "rates": {"about": "By transition-state theory, at kT/h over the highest in free energy of the top and the two sides, with no tunnelling, diffusion or count of equivalent paths. Where two fragments meet, a constant is per site, and is to be multiplied by both coverages. The adsorbate's atoms vibrate harmonically on a rigid slab, with imaginary modes and those under 50 cm⁻¹ raised to that, which understates the entropy of what is loosely bound. They leave out the layer's own vibrations and the entropy of its arrangements. The products apart have no energy here, so no rise to them is counted.", "°C": [200, 300, 400], "forward": {"rev-vdW-DF2_zero_point_change_to_the_top_eV": -0.1, "rev-vdW-DF2_prefactor_over_the_top_at_300_°C_per_s": "5.7e+12", "log10_rate_constant_per_s": {"rev-vdW-DF2": [5.4, 6.7, 7.7], "r²SCAN+rVV10": [6.3, 7.5, 8.3], "optB88-vdW": [3.9, 5.5, 6.6], "RPBE": [4.2, 5.7, 6.8], "range": [2.4, 2.0, 1.7], "range_without_RPBE": [2.4, 2.0, 1.7]}}, "from_the_gas": {"about": "Of an ideal gas that is trapped at every collision, and then either leaves or takes this step, on 15 sites a nm². It assumes a free way to where the path begins, which may be a ready hole in the layer, so the real chance may be orders of magnitude lower.", "collisions_per_site_and_s_at_10_Pa": [4300.0, 3900.0, 3600.0], "log10_chance_per_collision_if_the_way_in_is_free": {"rev-vdW-DF2": [0.0, -0.1, -0.5], "r²SCAN+rVV10": [0.0, 0.0, 0.0], "optB88-vdW": [0.0, -0.1, -0.5], "RPBE": [-17.8, -15.6, -14.0], "range": [17.8, 15.6, 14.0], "range_without_RPBE": [0.0, 0.1, 0.5]}}}, "in_rev-vdW-DF2": {"apart": {"Ir(MeCp)(chd)*": "C to 1 Ir", "H*": "H to 1 Ir"}, "along_the_path": {"before": {"eV_against_the_top_on_the_structures_mesh": -0.47, "parting_C2–H5_Å": 1.12, "bonded": "C to 1 Ir"}, "top": {"eV_against_the_top_on_the_structures_mesh": 0.0, "parting_C2–H5_Å": 1.48, "bonded": "C to 1 Ir (×2); H to 1 Ir"}, "after": {"eV_against_the_top_on_the_structures_mesh": -0.92, "parting_C2–H5_Å": 2.95, "bonded": "C to 1 Ir (×2); H to 1 Ir"}}, "at_the_top": {"bonds_to_the_slab_Å": {"C2–Ir(s)": [2.33], "H5–Ir(s)": [1.67], "C7–Ir(s)": [2.35]}, "own_bonds_Å": {"Ir1–C6": 2.22, "C2–C6": 1.47, "Ir1–C7": 2.41, "C6–C7": 1.48, "Ir1–C9": 2.27, "C7–C9": 1.46, "Ir1–C11": 2.2, "C9–C11": 1.43, "Ir1–C13": 2.22, "C6–C13": 1.44, "C11–C13": 1.45, "Ir1–C15": 2.14, "Ir1–C17": 2.12, "C15–C17": 1.43, "Ir1–C19": 2.12, "C17–C19": 1.45, "C19–C21": 1.51, "C21–C24": 1.54, "Ir1–C27": 2.17, "C15–C27": 1.44, "C24–C27": 1.52}, "bader_charge_e": 0.4, "bader_charges_e": {"Ir1": 0.5, "C2": -0.1, "C6": -0.08, "C7": -0.15, "C9": -0.09, "C11": -0.09, "C13": -0.11, "C15": -0.1, "C17": -0.1, "C19": -0.06, "C21": 0.06, "C24": 0.06, "C27": -0.09}, "work_function_eV": {"the_layer_alone": 6.11, "with_it": 4.44}, "wavenumbers_cm-1": "837i 25 30 43 58 63 79 100 125 138 172 234 297 312 332 363 373 405 412 437 451 512 523 567 590 615 659 773 786 794 817 819 831 836 843 857 865 884 896 899 938 988 993 1000 1007 1012 1022 1043 1050 1094 1115 1125 1167 1189 1213 1224 1239 1288 1299 1315 1344 1347 1381 1395 1400 1411 1431 1434 1449 1843 2909 2922 2953 2964 2983 3040 3044 3045 3045 3081 3099 3133 3138 3148", "to_the_nearest_spectators_Å": ["H4–O(l) 2.40", "H8–O(l) 2.42", "H10–O(l) 2.96"], "structure_Å": "Ir1 0.00 0.00 4.54; C2 1.82 -1.62 2.31; H3 1.86 -2.51 2.95; H4 2.77 -1.08 2.41; H5 1.53 -2.69 1.32; C6 0.62 -0.81 2.57; C7 0.48 0.63 2.27; H8 1.32 1.33 2.37; C9 -0.87 0.99 2.69; H10 -1.26 2.00 2.72; C11 -1.58 -0.20 3.03; H12 -2.64 -0.26 3.27; C13 -0.68 -1.32 2.89; H14 -0.94 -2.37 3.03; C15 1.14 0.81 6.17; H16 1.83 1.63 5.98; C17 -0.26 1.04 6.38; H18 -0.68 2.05 6.41; C19 -1.05 -0.17 6.38; H20 -2.13 -0.04 6.32; C21 -0.59 -1.39 7.16; H22 -1.17 -2.26 6.83; H23 -0.81 -1.24 8.23; C24 0.92 -1.63 6.93; H25 1.47 -1.62 7.89; H26 1.09 -2.62 6.49; C27 1.49 -0.58 6.00; H28 2.50 -0.77 5.63; Ir(s) 1.90 -1.75 -0.01; Ir(s) 0.52 0.64 -0.08; O(l) 4.69 -0.20 1.25; O(l) 3.25 2.27 1.25; O(l) -0.78 4.52 1.24"}}, "notes": ["In RPBE the reactant lies above the free molecule at this structure, so barriers and rates from that state mean little there."], "doubts": ["The barrier to getting through the layer from the gas has no estimate here, and may be what limits this step."], "run_times": ["a search for a fragment's layers with the learned potential PET-MAD (179 atoms): 2,130 s on 16 vCPUs (AMD EPYC).", "anneals by molecular dynamics, and relaxations with a learned potential, and not DFT (158 atoms): 141 s on one shared H100.", "relaxations with a learned potential, and not DFT (158 atoms): 1 s on one shared H100.", "rev-vdW-DF2 relaxation of a slab in our DFT code, 4 runs (158 atoms): 162 to 243 s each on 16 vCPUs (AMD EPYC).", "a run of our DFT code that needed more memory, 3 runs (158 to 186 atoms): 204 to 408 s each on 16 vCPUs (AMD EPYC).", "rev-vdW-DF2 single point on a slab in our DFT code, with a search for lower electronic states, 3 runs (158 to 186 atoms): 683 to 1,262 s each on 32 vCPUs (AMD EPYC, Intel Xeon).", "a search for a fragment's poses with the learned potential PET-MAD (178 atoms): 1,003 s on 16 vCPUs (AMD EPYC).", "a search for a step's saddles with the learned potential PET-MAD, 2 runs (178 to 186 atoms): 1,035 to 3,522 s each on 16 vCPUs (AMD EPYC).", "a search for a fragment's poses among spectators with the learned potential PET-MAD (186 atoms): 926 s on 16 vCPUs (Intel Xeon).", "rev-vdW-DF2 search for a saddle and its ends in our DFT code, with the learned potential PET-MAD choosing the steps (186 atoms): 3,926 s on 16 vCPUs (AMD EPYC).", "r²SCAN+rVV10 single point on a slab in our DFT code, with a search for lower electronic states, 2 runs (158 to 186 atoms): 723 to 733 s each on 16 vCPUs (AMD EPYC).", "optB88-vdW single point on a slab in our DFT code, with a search for lower electronic states, 2 runs (158 to 186 atoms): 217 to 585 s each on 16 vCPUs (AMD EPYC, Intel Xeon).", "RPBE single point on a slab in our DFT code, with a search for lower electronic states, 2 runs (158 to 186 atoms): 166 to 212 s each on 16 vCPUs (AMD EPYC).", "rev-vdW-DF2 single point on a slab in our DFT code, with a search for lower electronic states (158 atoms): 92 s on 16 vCPUs (AMD EPYC).", "rev-vdW-DF2 force constants of an adsorbate by finite differences in our DFT code, 5 runs (186 atoms): 1,768 to 3,590 s each on 16 vCPUs (AMD EPYC, Intel Xeon)."]}